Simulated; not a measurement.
{"material": "WNiP", "space_group": "P-62m (189)", "method": "Plane-wave PAW DFT in our DFT code, on a perfect, fully ordered crystal, which may really be disordered, or stable only at another pressure or temperature. The main method, r²SCAN, relaxed it at 0 K within its space group, and searched its primitive cell for a lower electronic or magnetic state. Its Fermi surface is in r²SCAN, PBEsol, LAK (the meta-GGA of Lebeda, Aschebrock and Kümmel), HSE06 and r²SCAN with spin–orbit coupling, all from that structure and any moments, with no further search. Spin–orbit coupling is left out unless it's named. The interpolated bands were cut into sheets at a row of energies, for a thermal mean at 295 K, and Chambers's formula was summed over the electrons' semiclassical orbits on them, without magnetic breakdown. Except in any section on phonons, the scattering isn't calculated. Every state is assumed to have either the same mean free path λ or the same relaxation time, whose size then cancels from the weak-field Hall coefficient.", "definitions": "The Hall tensor R is that of E = (R B) × J, and is negative for electrons. Its mean is a third of its trace. The Hall density is 1/|eR|, from that mean, and counts the carriers only for a single round pocket. ρλ is the resistivity times an equal path, and its mean is that of the mean conductivity. The Hall mobility is the size of the mean R over the mean resistivity, so in an anisotropic metal it mixes directions. It's left out where the anisotropy is extreme, or puts it above the mobility for every choice of axes. The ballistic conductance is per area of the named plane. x lies along a, y in the plane of a and b, and z at right angles to both.", "tests": "Our tests, as shares of a Hall tensor's largest component (or of 0.5e-10 m³/C, if that is more), for assumed scattering: in the main method, finer meshes and sheets moved about 4,000 metals' tensors at 0 K by a median 0.3%, about one in 100 by over 10%, and the worst by 56%. Our own sum over the triangles stands in for the orbits where the usual sheets failed, where ρλ differs over tenfold between directions, or where the tensors at 0 and 295 K lie very far apart. In PBEsol, VASP with BoltzTraP2 repeated 131 cells of up to 8 atoms within a median 2.5% for equal paths and 5% for equal times, though a tenth were over about 20% off, and the worst 73%. The finer settings moved the mean transverse magnetoresistance at 100 T nm by a median 0.3% of itself and up to 20%, where it's over 0.001%. HSE06's k-mesh is twice as coarse as the others', and neither it nor the phonons' meshes were tested.", "lab_check": "Our Hall coefficients missed their lab check, which was fixed beforehand for equal paths. In 15 nonmagnetic compounds at room temperature, two of them silicides and none an aluminide, the main method's differed from the measured ones by a median 59%, with one sign wrong, and 5 of 14 elements' signs were wrong too. For equal times the compounds' differed by 57%, with no sign wrong. With the phonons' own scattering they differed by 39%, with no sign wrong, in the 14 that gave a value. Most of the measurements are of films or were read off figures, and three doubtful ones were left out. Other studies of three of our worst misses, which we looked for only afterwards, differ from those used by up to tenfold and lie nearer to ours, so these figures may overstate our errors up to twofold.", "series": ["Crystals in P-62m with 3 Ni, 1+2 P and 3 X in the primitive cell: Hall coefficients"], "doubts": ["Some of these results are doubtful; see the notes after them."], "with_the_phonons'_scattering": "Its phonons weren't calculated, so its stability is unchecked too.", "Hall_coefficient_at_295_K_for_assumed_scattering_1e-10_m3_C": {"r²SCAN": {"equal_mean_free_paths": {"field along a": -4.77, "field along c": -4.93, "mean": -4.82}, "equal_relaxation_times": {"field along a": -9.14, "field along c": -9.73, "mean": -9.33}}, "PBEsol": {"equal_mean_free_paths": {"field along a": -4.56, "field along c": -5.18, "mean": -4.77}, "equal_relaxation_times": {"field along a": -8.99, "field along c": -9.7, "mean": -9.23}}, "LAK": {"equal_mean_free_paths": {"field along a": -4.45, "field along c": -4.31, "mean": -4.41}, "equal_relaxation_times": {"field along a": -8.85, "field along c": -9.7, "mean": -9.14}}, "HSE06": {"equal_mean_free_paths": {"field along a": -4.72, "field along c": -3.52, "mean": -4.32}, "equal_relaxation_times": {"field along a": -9.39, "field along c": -9.85, "mean": -9.54}}, "r²SCAN with spin–orbit coupling": {"equal_mean_free_paths": {"field along a": -4.66, "field along c": -5.21, "mean": -4.84}, "equal_relaxation_times": {"field along a": -10.4, "field along c": -11.8, "mean": -10.9}}}, "its_mean_for_equal_paths": {"sign": "All 5 methods with a value have it negative, though they share that assumption.", "range_across_methods_1e-10_m3_C": 0.52, "as_percent_of_their_mean_size": 11.0}, "from_that_mean": {"r²SCAN": {"sign": "as of electrons", "Hall_density_1e22_per_cm3": 1.29, "Hall_density_per_atom": 0.157, "Hall_mobility_for_each_nm_of_path_cm2_V_s": 3.09}, "PBEsol": {"sign": "as of electrons", "Hall_density_1e22_per_cm3": 1.31, "Hall_density_per_atom": 0.159, "Hall_mobility_for_each_nm_of_path_cm2_V_s": 3.07}, "LAK": {"sign": "as of electrons", "Hall_density_1e22_per_cm3": 1.42, "Hall_density_per_atom": 0.172, "Hall_mobility_for_each_nm_of_path_cm2_V_s": 2.79}, "HSE06": {"sign": "as of electrons", "Hall_density_1e22_per_cm3": 1.44, "Hall_density_per_atom": 0.176, "Hall_mobility_for_each_nm_of_path_cm2_V_s": 2.63}, "r²SCAN with spin–orbit coupling": {"sign": "as of electrons", "Hall_density_1e22_per_cm3": 1.29, "Hall_density_per_atom": 0.157, "Hall_mobility_for_each_nm_of_path_cm2_V_s": 2.74}}, "by_band_in_r²SCAN_for_equal_paths": {"about": "The bands near the Fermi level, upwards in energy, but for those with next to no part. Two that a screw axis sticks together on a face of the zone count as one.", "bands": [{"percent_of_the_conductivity": 3.1, "part_of_the_mean_Hall_coefficient_1e-10_m3_C": 0.662}, {"percent_of_the_conductivity": 68.5, "part_of_the_mean_Hall_coefficient_1e-10_m3_C": -3.45}, {"percent_of_the_conductivity": 19.2, "part_of_the_mean_Hall_coefficient_1e-10_m3_C": -1.21}, {"percent_of_the_conductivity": 9.3, "part_of_the_mean_Hall_coefficient_1e-10_m3_C": -0.82}]}, "magnetoresistance": {"about": "The rise of the resistivity in a field, in % and to no finer than 0.001, for equal paths. It depends only on the field times the path. A mean is over fields and currents along x, y and z. These values have no lab check.", "transverse_mean": {"r²SCAN": {"100 T nm": 0.87, "1000 T nm": 26.0}, "PBEsol": {"100 T nm": 0.89, "1000 T nm": 27.0}, "LAK": {"100 T nm": 0.86, "1000 T nm": 28.0}, "HSE06": {"100 T nm": 0.79, "1000 T nm": 27.0}, "r²SCAN with spin–orbit coupling": {"100 T nm": 1.1, "1000 T nm": 29.0}}, "longitudinal_mean": {"r²SCAN": {"100 T nm": 0.27, "1000 T nm": 6.5}, "PBEsol": {"100 T nm": 0.27, "1000 T nm": 6.1}, "LAK": {"100 T nm": 0.3, "1000 T nm": 7.6}, "HSE06": {"100 T nm": 0.29, "1000 T nm": 8.0}, "r²SCAN with spin–orbit coupling": {"100 T nm": 0.4, "1000 T nm": 8.1}}, "in_r²SCAN_at_100_T_nm": {"field along x": {"current along x": 0.3, "current along y": 0.69, "current along z": 0.86}, "field along y": {"current along x": 0.7, "current along y": 0.3, "current along z": 0.86}, "field along z": {"current along x": 1.0, "current along y": 1.0, "current along z": 0.19}}}, "Fermi_surface": {"r²SCAN": {"rho_lambda_1e-16_ohm_m2": {"along a": 15.4, "along c": 16.1, "mean": 15.6}, "mean_speed_1e5_m_s": 2.68, "ballistic_conductance_1e15_S_m2": {"(0001)": 0.462, "(10-10)": 0.479, "(11-20)": 0.476, "(10-11)": 0.477}}, "PBEsol": {"rho_lambda_1e-16_ohm_m2": {"along a": 15.5, "along c": 15.7, "mean": 15.5}, "mean_speed_1e5_m_s": 2.6, "ballistic_conductance_1e15_S_m2": {"(0001)": 0.469, "(10-10)": 0.478, "(11-20)": 0.474, "(10-11)": 0.483}}, "LAK": {"rho_lambda_1e-16_ohm_m2": {"along a": 15.5, "along c": 16.4, "mean": 15.8}, "mean_speed_1e5_m_s": 2.69, "ballistic_conductance_1e15_S_m2": {"(0001)": 0.459, "(10-10)": 0.476, "(11-20)": 0.476, "(10-11)": 0.47}}, "HSE06": {"rho_lambda_1e-16_ohm_m2": {"along a": 16.2, "along c": 16.9, "mean": 16.5}, "mean_speed_1e5_m_s": 3.25, "ballistic_conductance_1e15_S_m2": {"(0001)": 0.444, "(10-10)": 0.454, "(11-20)": 0.457, "(10-11)": 0.452}}, "r²SCAN with spin–orbit coupling": {"rho_lambda_1e-16_ohm_m2": {"along a": 16.7, "along c": 19.8, "mean": 17.6}, "mean_speed_1e5_m_s": 2.5, "ballistic_conductance_1e15_S_m2": {"(0001)": 0.393, "(10-10)": 0.434, "(11-20)": 0.439, "(10-11)": 0.412}}}, "at_0_K": {"Hall_coefficient_1e-10_m3_C": {"r²SCAN": {"equal_mean_free_paths": {"field along a": -5.47, "field along c": -3.38, "mean": -4.77}, "equal_relaxation_times": {"field along a": -9.04, "field along c": -9.14, "mean": -9.07}}}, "largest_change_of_a_component_with_finer_meshes_and_sheets_in_r²SCAN": {"equal_mean_free_paths": {"1e-10_m3_C": 0.01, "percent_of_the_largest_component": 0.2}, "equal_relaxation_times": {"1e-10_m3_C": 0.006, "percent_of_the_largest_component": 0.1}}}, "copper_calculated_likewise": {"Hall_coefficient_at_295_K_1e-10_m3_C": {"with_the_phonons'_scattering": {"r²SCAN": -0.399, "PBEsol": -0.389, "RPBE": -0.477}, "equal_mean_free_paths": {"r²SCAN": -0.357, "PBEsol": -0.358, "LAK": -0.35, "HSE06": -0.375}, "equal_relaxation_times": {"r²SCAN": -0.452, "PBEsol": -0.453, "LAK": -0.444, "HSE06": -0.472}}, "transverse_magnetoresistance_at_100_T_nm_percent": {"r²SCAN": 0.027, "PBEsol": 0.027, "LAK": 0.027, "HSE06": 0.028}}, "structure_in_r²SCAN": {"conventional_cell": {"lengths_A": [5.7921, 5.7921, 3.7674], "angles_deg": [90.0, 90.0, 120.0]}, "primitive_vectors_A": [[5.7921, 0.0, 0.0], [-2.8961, 5.0161, 0.0], [0.0, 0.0, 3.7674]], "fractional_sites": [["W", 0.4144, 0.0, 0.0], ["W", 0.0, 0.4144, 0.0], ["W", 0.5856, 0.5856, 0.0], ["Ni", 0.7472, 0.0, 0.5], ["Ni", 0.0, 0.7472, 0.5], ["Ni", 0.2528, 0.2528, 0.5], ["P", 0.0, 0.0, 0.0], ["P", 0.3333, 0.6667, 0.5], ["P", 0.6667, 0.3333, 0.5]]}, "notes_on_the_results": {"doubts": ["In HSE06 the program warned of a possible lower state, with a gap or unpaired spins, though true metals can get that warning too. None was searched for."]}, "run_times": ["r²SCAN relaxation of the crystal, with a search for lower electronic states, in our DFT code (9 atoms): 214 s on 32 vCPUs (Intel Xeon).", "r²SCAN Fermi sheets at 295 K, with their orbits in a magnetic field, in our DFT code (9 atoms): 43 s on 16 vCPUs (AMD EPYC 9R45).", "r²SCAN Fermi sheets at 0 K, with their orbits in a magnetic field, in our DFT code, 2 runs (9 atoms): 52 to 81 s each on 16 vCPUs (Intel Xeon).", "PBEsol Fermi sheets at 295 K, with their orbits in a magnetic field, in our DFT code (9 atoms): 39 s on 16 vCPUs (AMD EPYC 9R45).", "LAK Fermi sheets at 295 K, with their orbits in a magnetic field, in our DFT code (9 atoms): 39 s on 16 vCPUs (AMD EPYC 9R45).", "HSE06 Fermi sheets at 295 K, with their orbits in a magnetic field, in our DFT code (9 atoms): 145 s on 16 vCPUs (Intel Xeon).", "r²SCAN with spin–orbit coupling Fermi sheets at 295 K, with their orbits in a magnetic field, in our DFT code (9 atoms): 232 s on 16 vCPUs (AMD EPYC 9755)."]}